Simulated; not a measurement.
{"formula": "Zr4NbN4", "space_group": "I4/m", "property": "electric field gradients and quadrupole couplings", "method": {"name": "r²SCAN", "program": "dft", "known_error": "In our tests on 74 crystals, 83 quadrupole couplings of various elements lay typically 10% from the measured ones, and within 25% four times in five, though small ones can be far off."}, "notes": ["The gradients are for atoms at rest. Vzz is the tensor's principal value of largest size. A coupling is the size of eQVzz/h, for the isotope's tabulated quadrupole moment Q (Stone, IAEA, INDC(NDS)-0833, 2021)."], "caution": "Some of these results are doubtful; see the notes after them.", "values": {"sites": {"Zr": {"Vzz_1e21_V_per_m2": 1.92, "asymmetry": 0.96, "isotope": "91Zr", "quadrupole_coupling_size_MHz": 8.17, "highest_NQR_line_MHz": 2.18}, "Nb": {"Vzz_1e21_V_per_m2": -0.65, "asymmetry": 0.0, "Vzz_axis": "along c", "isotope": "93Nb", "quadrupole_coupling_size_MHz": 4.99, "highest_NQR_line_MHz": 0.832}, "N": {"Vzz_1e21_V_per_m2": -0.22, "asymmetry": 0.79, "isotope": "14N", "quadrupole_coupling_size_MHz": 0.107, "highest_NQR_line_MHz": 0.102}}}, "structure": {"cell": {"a": 7.113, "c": 4.628}, "sites": [["Zr", "8h", 0.1971, 0.3977, 0], ["Nb", "2a", 0, 0, 0], ["N", "8h", 0.0987, 0.7011, 0]], "relaxed_in": "r²SCAN", "starting_structure": "a calculated one from the Alexandria database"}, "ground_state": {"method": "r²SCAN", "program": "dft", "energy_above_hull_meV_per_atom": 56, "magnetic_order": "none"}, "notes_on_the_results": {"notes": ["At Nb, a coarser mesh of k-points changes the gradient by 14%.", "By Löwdin's projections, Nb's d orbitals hold 4.12 electrons, and dxy + dx²−y² − (dxz + dyz)/2 − dz² is −0.56, with z along the axis of Vzz. These counts move charge from anions to cations, so they compare only between sites with like neighbours, and to about 0.03 electron. A positive imbalance makes Vzz more positive, but uneven p orbitals, which aren't counted, often outweigh it.", "At Zr and N, a coarser mesh of k-points may change the gradient by up to a quarter, or by 0.04 × 10²¹ V/m² where it is small.", "Where the asymmetry is near 1, Vzz's sign and axis say little."]}, "run_times": {"this_property": ["r²SCAN single point with electric field gradients, 2 runs (9 atoms): 12 s (2,048 k-points) and 20 s (4,000 k-points) on 16 vCPUs (Intel Xeon).", "r²SCAN single point (9 atoms, 768 k-points): 31 s on 4 vCPUs (Intel Xeon).", "Together these used 11 vCPU-minutes."]}}